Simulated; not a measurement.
{"formula": "AcGa", "space_group": "Cmcm", "property": "electric field gradients and quadrupole couplings", "method": {"name": "r²SCAN", "program": "dft", "known_error": "In our tests on 74 crystals, 83 quadrupole couplings of various elements lay typically 10% from the measured ones, and within 25% four times in five, though small ones can be far off."}, "notes": ["The gradients are for atoms at rest. Vzz is the tensor's principal value of largest size. A coupling is the size of eQVzz/h, for the isotope's tabulated quadrupole moment Q (Stone, IAEA, INDC(NDS)-0833, 2021).", "We haven't compared a gradient at Ac with measurement, so the known error doesn't cover it.", "The values leave out spin–orbit coupling."], "caution": "Some of these results are doubtful; see the notes after them.", "structure": {"cell": {"a": 4.781, "b": 11.926, "c": 4.352}, "sites": [["Ac", "4c", 0, 0.1394, 0.25], ["Ga", "4c", 0, 0.435, 0.25]], "relaxed_in": "r²SCAN", "starting_structure": "a guess, made by putting other elements into another crystal's structure, and relaxing or resizing it with learned potentials"}, "values": {"sites": {"Ac": {"Vzz_1e21_V_per_m2": 2.56, "asymmetry": 0.57}, "Ga": {"Vzz_1e21_V_per_m2": -2.5, "asymmetry": 0.83, "Vzz_axis": "along a", "isotope": "69Ga", "quadrupole_coupling_size_MHz": 10.3, "highest_NQR_line_MHz": 5.74}}}, "ground_state": {"method": "r²SCAN", "program": "dft", "energy_above_hull_meV_per_atom": 0, "magnetic_order": "none"}, "notes_on_the_results": {"notes": ["By Löwdin's projections, Ga's p orbital along the axis of Vzz holds 0.80 electrons, and the two across it 0.73 each on average. These counts move charge from anions to cations, so they compare only between sites with like neighbours, and to about 0.03 electron. In our tests an imbalance of under 0.2 electron followed the gradient poorly.", "At Ac, a coarser mesh of k-points may change the gradient by up to a quarter, or by 0.04 × 10²¹ V/m² where it is small.", "Where the asymmetry is near 1, Vzz's sign and axis say little."]}, "run_times": {"this_property": ["r²SCAN single point with electric field gradients, 2 runs (4 atoms): 14 s (3,234 k-points) and 46 s (8,064 k-points) on 16 vCPUs (Intel Xeon).", "r²SCAN single point (4 atoms, 1,760 k-points): 63 s on 4 vCPUs (Intel Xeon).", "Together these used 20 vCPU-minutes."]}}